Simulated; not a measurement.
{"title": "On LiF(100), one Li atom takes 1 Me₂amd in exchange for the surface's halide", "sort": "ligand exchange", "process": "A model of a step in thermal atomic layer etching. Materials and reagents are varied systematically, so this pair needn't be a known or workable etch.", "surface": "LiF(100). The reacting atom is one of the top Li atoms, chosen for its low coordination. It starts with 5 F as neighbours, of which no F is terminal.", "notation": "Each energy is that of its equation's right side less the left, so it's negative where energy is released. What isn't in square brackets is a gas. Me₂amd is N,N'-dimethylacetamidinate.", "series": [{"series": "On fluorides and fluorinated surfaces, a metal atom takes 1 Me₂amd in exchange for the surface's halide", "what_changes": "the surface", "here": "LiF(100)"}, {"series": "On LiF(100), one Li atom takes 1 of an anionic ligand in exchange for the surface's halide", "what_changes": "the ligand", "here": "Me₂amd"}, {"series": "On fluorides and fluorinated surfaces, a metal atom takes as many Me₂amd as its valence", "what_changes": "the surface", "here": "LiF(100)"}], "method": {"slab": "The slab was cut from the crystal, at r²SCAN+rVV10's lattice, as a stoichiometric and nonpolar one whose ending the learned potential PET-MAD chose. Both its sides were relaxed in r²SCAN+rVV10 before its lowest atoms were held. For this record DFT relaxed all but the 60 held atoms of the slab's 150 (Li₇₅F₇₅), in a periodic cell of 11.58 by 11.58 Å at 118° (1.18 nm²) that is 27.5 Å high.", "dft": "Plane-wave PAW DFT in our DFT code, with a cutoff of 570 eV (around which the plane waves fade out), the Γ point alone, Gaussian smearing of 0.02 eV and a dipole correction. Each gas is one molecule in a box, at the same cutoff. Structures were converged on r²SCAN+rVV10's own forces, to 0.03 eV/Å unless a doubt says otherwise, by our optimiser, in which a learned potential only chooses the next point. Each energy is then a single point with a search for lower electronic states, magnetic ones included. The values in HSE06-D3(BJ), rev-vdW-DF2, RPBE and ωB97M-V are such single points on r²SCAN+rVV10's structures, and not those methods' own minima or saddles. RPBE has no dispersion term, so can put a state that dispersion binds, as it does a large adsorbed molecule, far too high.", "search": "Each changed surface was searched with the potential PET-MAD-S 1.6, learned from r²SCAN without spin, with D3(BJ) added, in 144 to 480 relaxations from random starts, short hot dynamics, ligands placed anew and hops of anions. Only forms in which every ligand is whole and bonded to the reacting atom, and no other metal atom has moved by over 1.6 Å, were counted. Those counts include a deeper search, from new starts and with more moves of anions, for the surface without its Li atom and 1 F. The vacancy was also searched without the limit on moves, which gained 0.1 eV at most. Molecules' shapes and spins were searched with the learned potential OrbMol-v2. DFT relaxed the lowest one or few of each, and its own lowest is given. A lower form may exist.", "crystal": "The bulk crystal is LiF in the space group Fm-3m, relaxed in r²SCAN+rVV10, with a 9×9×9 mesh of k-points."}, "known_errors": ["This sort missed our check against the temperatures at which chlorosilanes and TiCl₄ begin to etch fluoride powders, which tests only an order. Over 17 cases, the energy of an atom's whole removal from one flat face in r²SCAN+rVV10 put 28 of 38 like pairs (74%) in the measured order, where the mark was 75% and chance gives 50%. Those cases rest on seven slabs, and no other ligand or sort of surface was tested.", "A search with twice the effort and another seed led DFT to a form of one of the changed surfaces over 0.1 eV lower in 11 of 46 repeated cases (by up to 1.33 eV). Those repeats were made without any deeper search. On halides, slabs with 1.5 to 2.1 times the atoms changed 12 cases' energies by 0.076 eV on average (2.1% of their mean size), and by at most 0.22. VASP, on the same structures and where it found the same total moments, changed 26 cases' energies by 0.035 eV on average (1.3% of their mean size), and by at most 0.18. A finer k-mesh changed 24 cases' energies by 0.007 eV on average (0.2% of their mean size), and by at most 0.08.", "With two or more ligands on the atom, one search alone can miss a far lower form. ", "Molecules and crystals passed our check of the changes between like cases, against measured or tabulated enthalpies, which include the vibrations that these energies lack. r²SCAN+rVV10's mean errors, with their shares of the enthalpies' mean size, were 0.17 eV (5%) for 19 sublimations of halides, 0.10 eV (9%) for 13 gaseous dimers and adducts, 0.31 eV (33%) for 9 gas reactions that each exchange two to four F for Cl (half of it from InF₃ alone) and 0.33 eV (35%) for 4 reactions that form gaseous acetylacetonates. In the first two groups its values mostly lie above the enthalpies. On r²SCAN+rVV10's structures the four shares were 4, 8, 50 and 52% in HSE06-D3(BJ); 11, 10, 39 and 46% in rev-vdW-DF2; 43, 42, 41 and 53% in RPBE; 4, 5, 35 and 24% in ωB97M-V.", "Energies are electronic ones, extrapolated to no smearing, with no zero-point, thermal or entropy terms and no spin–orbit coupling. They hold for this slab and coverage, and the slab's size wasn't varied for this case.", "These are differences between minima. No barrier was calculated, nor any decomposition of the ligands, and each gas is the one written molecule, though some would condense or form larger ones."], "values": [{"quantity": "energy to take up the last ligand from its acid", "definition": "[the starting surface] + H(Me₂amd) → [the surface with 1 Me₂amd on its Li atom and 1 F fewer] + HF", "eV": {"r²SCAN+rVV10": 2.19, "HSE06-D3(BJ)": 1.93, "rev-vdW-DF2": 2.12, "RPBE": 2.5, "ωB97M-V": 2.14}, "agreement": "The 4 methods with dispersion agree on the sign, and span 0.26 eV, or 12% of r²SCAN+rVV10's value. RPBE, without dispersion, has the same sign as r²SCAN+rVV10."}, {"quantity": "energy for the atom to leave with its ligands", "definition": "[the surface with 1 Me₂amd on its Li atom and 1 F fewer] → [the surface without its Li atom and 1 F] + Li(Me₂amd)", "eV": {"r²SCAN+rVV10": 2.4, "HSE06-D3(BJ)": 2.68, "rev-vdW-DF2": 2.14, "RPBE": 1.21, "ωB97M-V": 2.38}, "agreement": "The 4 methods with dispersion agree on the sign, and span 0.54 eV, or 22% of r²SCAN+rVV10's value. RPBE, without dispersion, has the same sign as r²SCAN+rVV10."}, {"quantity": "energy for the atom to leave as its plain halide", "definition": "[the starting surface] → [the surface without its Li atom and 1 F] + LiF", "eV": {"r²SCAN+rVV10": 4.18, "HSE06-D3(BJ)": 4.22, "rev-vdW-DF2": 3.79, "RPBE": 3.25, "ωB97M-V": 4.07}, "agreement": "The 4 methods with dispersion agree on the sign, and span 0.43 eV, or 10% of r²SCAN+rVV10's value. RPBE, without dispersion, has the same sign as r²SCAN+rVV10."}, {"quantity": "energy of the whole removal from this site", "definition": "[the starting surface] + H(Me₂amd) → [the surface without its Li atom and 1 F] + Li(Me₂amd) + HF", "eV": {"r²SCAN+rVV10": 4.6, "HSE06-D3(BJ)": 4.61, "rev-vdW-DF2": 4.26, "RPBE": 3.72, "ωB97M-V": 4.53}, "agreement": "The 4 methods with dispersion agree on the sign, and span 0.35 eV, or 8% of r²SCAN+rVV10's value. RPBE, without dispersion, has the same sign as r²SCAN+rVV10."}, {"quantity": "energy of the whole removal from the bulk crystal", "definition": "[one Li atom's share of the bulk crystal] + H(Me₂amd) → Li(Me₂amd) + HF", "eV": {"r²SCAN+rVV10": 3.44, "HSE06-D3(BJ)": 3.5, "rev-vdW-DF2": 3.2, "RPBE": 2.8, "ωB97M-V": 3.39}, "agreement": "The 4 methods with dispersion agree on the sign, and span 0.30 eV, or 9% of r²SCAN+rVV10's value. RPBE, without dispersion, has the same sign as r²SCAN+rVV10."}], "states": {"about": "All of these are r²SCAN+rVV10's, unless a key names another method. An atom's number is its place in the cell, and a bonded neighbour is any atom within about 1.3 times the sum of the covalent radii. A slab's gap and edges are those of the whole thin slab at its k-points, surface states and underside included, so they aren't the material's own. Where a molecule has no bound empty level, its LUMO is a state of its box. The dipole is the whole cell's, and is positive where its positive end is on top. Numbers differ from state to state. Positions are those of the reacting atom, its ligands and their bonded neighbours, or of the atoms around a vacancy, with the vacuum along +z.", "each": [{"state": "the starting surface", "formula": "Li₇₅F₇₅", "bonded_neighbours_Å": {"Li52": "F110 1.95, F129 1.99, F124 1.99, F122 1.99, F123 1.99"}, "bonds_that_tie_it_to_the_surface_Å": {"Li52": [1.95, 1.99, 1.99, 1.99, 1.99]}, "bader_charges_e": {"Li52": 0.92}, "gap_eV": {"r²SCAN+rVV10": 7.77, "HSE06-D3(BJ)": 8.75}, "band_edges_from_the_vacuum_eV": {"r²SCAN+rVV10": {"highest_filled": -8.18, "lowest_empty": -0.41}, "HSE06-D3(BJ)": {"highest_filled": -9.27, "lowest_empty": -0.53}}, "dipole_e_Å": -0.02, "positions_Å": "Li52 5.80 5.79 13.93; F110 5.79 5.79 11.98; F122 6.81 7.50 13.99; F123 4.77 4.09 13.99; F124 7.50 4.77 13.99; F129 4.09 6.81 13.99"}, {"state": "the surface with 1 Me₂amd on its Li atom and 1 F fewer", "formula": "Li₇₅C₄H₉N₂F₇₄", "other_starts_relaxed_by_dft_lie_higher_by_eV": [0.0, 0.0], "bonded_neighbours_Å": {"Li52": "F128 1.92, F123 2.04, F122 2.05, F110 2.19, N154 2.14"}, "bonds_that_tie_it_to_the_surface_Å": {"Li52": [1.92, 2.04, 2.05, 2.19]}, "ligands'_bonds_to_metal_atoms_Å": ["Me₂amd: N150–Li46 2.18, N150–Li53 2.14, N154–Li52 2.14, N154–Li74 2.18"], "rise_from_its_starting_place_Å": 0.28, "bader_charges_e": {"Li52": 0.91, "N150": -1.33, "N154": -1.33, "sum over the ligands": -0.89}, "gap_eV": {"r²SCAN+rVV10": 4.03, "HSE06-D3(BJ)": 4.42}, "band_edges_from_the_vacuum_eV": {"r²SCAN+rVV10": {"highest_filled": -4.52, "lowest_empty": -0.48}, "HSE06-D3(BJ)": {"highest_filled": -5.07, "lowest_empty": -0.64}}, "dipole_e_Å": 0.02, "positions_Å": "Li46 9.24 3.61 14.14; Li52 5.75 5.91 14.21; Li53 6.50 2.93 14.22; Li74 8.48 6.63 14.15; F110 5.83 5.77 12.03; F122 6.78 7.64 13.82; F123 4.83 4.10 14.05; F128 4.08 6.83 14.02; N150 7.79 3.66 15.77; C151 8.17 2.50 16.58; C152 7.68 4.81 16.42; C153 8.08 4.92 17.88; N154 7.22 5.88 15.77; C155 6.99 7.08 16.58; H156 9.24 2.50 16.87; H157 7.59 2.41 17.50; H158 8.01 1.59 16.00; H159 8.42 5.92 18.12; H160 7.22 4.70 18.52; H161 8.86 4.21 18.13; H162 7.91 7.60 16.87; H163 6.44 6.87 17.51; H164 6.39 7.79 16.01"}, {"state": "H(Me₂amd)", "formula": "C₄H₁₀N₂", "other_starts_relaxed_by_dft_lie_higher_by_eV": [0.05], "bonded_neighbours_Å": {"H1": "N2 1.00"}, "bader_charges_e": {"H1": 0.39, "N6": -1.24}}, {"state": "HF", "formula": "HF", "bonded_neighbours_Å": {"H1": "F2 0.92"}, "bader_charges_e": {"H1": 0.72, "F2": -0.72}}, {"state": "the surface without its Li atom and 1 F", "formula": "Li₇₄F₇₄", "other_starts_relaxed_by_dft_lie_higher_by_eV": [0.29, 0.37], "bonded_neighbours_Å": {"F109": "Li59 1.89, Li22 1.92, Li50 1.93, Li53 1.93, Li51 1.97", "F123": "Li46 1.85, Li73 1.90, Li52 1.90, Li51 1.93", "F121": "Li57 1.85, Li74 1.89, Li73 1.93, Li50 1.95", "F122": "Li61 1.85, Li55 1.89, Li52 1.93, Li53 1.96", "Li59": "F92 1.85, F109 1.89, F112 1.97, F111 1.97, F113 2.01", "Li57": "F130 1.83, F121 1.85, F111 1.93, F126 1.95", "Li61": "F129 1.83, F122 1.85, F112 1.93, F127 1.94", "Li60": "F132 1.81, F127 1.90, F126 1.90, F113 1.91"}, "gap_eV": {"r²SCAN+rVV10": 7.39, "HSE06-D3(BJ)": 8.46}, "dipole_e_Å": -0.04, "positions_Å": "Li57 5.30 8.70 13.92; Li59 4.14 6.78 11.80; Li60 2.19 7.95 13.91; Li61 3.00 4.86 13.92; F109 5.76 5.81 11.91; F121 6.83 7.66 14.01; F122 4.63 3.99 14.01; F123 7.63 4.69 14.00"}, {"state": "Li(Me₂amd)", "formula": "LiC₄H₉N₂", "bonded_neighbours_Å": {"Li1": "N6 1.88, N2 1.88, C4 2.20"}, "bader_charges_e": {"Li1": 0.91, "N2": -1.37, "N6": -1.36}, "homo_lumo_gap_eV": {"r²SCAN+rVV10": 3.57, "HSE06-D3(BJ)": 3.76}, "positions_Å": "Li1 6.12 9.28 9.45; N2 7.48 8.39 8.51; C3 8.17 7.23 7.99; C4 7.96 9.61 8.29; C5 9.22 9.88 7.51; N6 7.26 10.62 8.82; C7 7.72 11.97 8.62; H8 7.62 6.34 8.28; H9 9.19 7.12 8.39; H10 8.24 7.22 6.90; H11 9.95 10.38 8.14; H12 9.01 10.55 6.67; H13 9.67 8.97 7.12; H14 8.72 12.16 9.04; H15 7.76 12.27 7.56; H16 7.04 12.66 9.12"}, {"state": "LiF", "formula": "LiF", "bonded_neighbours_Å": {"Li1": "F2 1.57"}, "bader_charges_e": {"Li1": 0.93, "F2": -0.93}}]}, "run_times": ["r²SCAN+rVV10 relaxation in our DFT code, with the learned potential PET-MAD choosing the steps, 11 runs (148 to 164 atoms): 31 to 944 s each on 16 vCPUs (AMD EPYC, Intel Xeon).", "r²SCAN+rVV10 single point in our DFT code, with a search for lower electronic states, 11 runs (148 to 164 atoms): 37 to 97 s each on 16 vCPUs (AMD EPYC, Intel Xeon).", "search for low forms with the learned potential PET-MAD and D3(BJ), 5 runs (148 to 164 atoms): 1,768 to 4,570 s each on 16 vCPUs (AMD EPYC, Intel Xeon).", "search for low forms with the learned potential PET-MAD and D3(BJ) (150 atoms): 2,398 s on 32 vCPUs (AMD EPYC).", "rev-vdW-DF2 single point in our DFT code, with a search for lower electronic states, 4 runs (148 to 164 atoms): 28 to 115 s each on 16 vCPUs (AMD EPYC, Intel Xeon).", "RPBE single point in our DFT code, with a search for lower electronic states, 4 runs (148 to 164 atoms): 17 to 41 s each on 16 vCPUs (AMD EPYC).", "HSE06-D3(BJ) single point in our DFT code, with a search for lower electronic states, 3 runs (148 to 150 atoms): 11 to 21 s each on one H200.", "ωB97M-V single point in our DFT code, with a search for lower electronic states, 3 runs (148 to 150 atoms): 18 to 25 s each on one H200.", "HSE06-D3(BJ) single point in our DFT code, with a search for lower electronic states (164 atoms): 314 s on 16 vCPUs (AMD EPYC 9755).", "ωB97M-V single point in our DFT code, with a search for lower electronic states (164 atoms): 950 s on 16 vCPUs (Intel Xeon).", "search for a molecule's low forms with the learned potential OrbMol-v2, 4 runs (2 to 16 atoms): 13 to 80 s each on 8 vCPUs (AMD EPYC).", "r²SCAN+rVV10 relaxation of a molecule in our DFT code, with the learned potential OrbMol-v2 choosing the steps, 5 runs (2 to 16 atoms): 12 to 51 s each on 16 vCPUs (AMD EPYC, Intel Xeon).", "r²SCAN+rVV10 single point of a molecule in our DFT code, with a search for lower electronic states, 5 runs (2 to 16 atoms): 32 to 120 s each on 8 vCPUs (AMD EPYC, Intel Xeon).", "rev-vdW-DF2 single point of a molecule in our DFT code, with a search for lower electronic states, 4 runs (2 to 16 atoms): 18 to 86 s each on 8 vCPUs (AMD EPYC, Intel Xeon).", "RPBE single point of a molecule in our DFT code, with a search for lower electronic states, 4 runs (2 to 16 atoms): 9 to 52 s each on 8 vCPUs (AMD EPYC, Intel Xeon).", "HSE06-D3(BJ) single point of a molecule in our DFT code, with a search for lower electronic states (16 atoms): 27 s on 16 vCPUs (AMD EPYC).", "ωB97M-V single point of a molecule in our DFT code, with a search for lower electronic states (16 atoms): 129 s on 16 vCPUs (AMD EPYC).", "HSE06-D3(BJ) single point of a molecule in our DFT code, with a search for lower electronic states, 2 runs (2 atoms): 18 to 19 s each on 8 vCPUs (AMD EPYC).", "ωB97M-V single point of a molecule in our DFT code, with a search for lower electronic states, 2 runs (2 atoms): 49 to 66 s each on 8 vCPUs (AMD EPYC).", "HSE06-D3(BJ) single point of a molecule in our DFT code, with a search for lower electronic states (16 atoms): 11 s on one H100.", "ωB97M-V single point of a molecule in our DFT code, with a search for lower electronic states (16 atoms): 17 s on one H100.", "r²SCAN+rVV10 single point of the bulk crystal in our DFT code, with a search for lower electronic states (2 atoms): 3 s on 16 vCPUs (AMD EPYC).", "rev-vdW-DF2 single point of the bulk crystal in our DFT code, with a search for lower electronic states (2 atoms): 4 s on 16 vCPUs (AMD EPYC).", "RPBE single point of the bulk crystal in our DFT code, with a search for lower electronic states (2 atoms): 3 s on 16 vCPUs (AMD EPYC).", "HSE06-D3(BJ) single point of the bulk crystal in our DFT code, with a search for lower electronic states (2 atoms): 16 s on 16 vCPUs (AMD EPYC).", "ωB97M-V single point of the bulk crystal in our DFT code, with a search for lower electronic states (2 atoms): 17 s on one H200."]}